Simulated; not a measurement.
{"formula": "EuZn2Si2O7", "space_group": "Cmcm", "property": "band gap", "method": {"name": "HSE06, without phonons or spin–orbit coupling", "program": "our DFT code", "known_error": "In our tests on three rock-salt chalcogenides of divalent europium, HSE06's gap was 1 to 1.5 eV narrower than the measured one, and we have no test on its other compounds."}, "notes": ["With divalent europium this gap depends on the code: VASP's is usually about 0.3 eV narrower than our DFT code's.", "HSE06 with spin–orbit coupling isn't set up here for magnets.", "Coordinates of k are in the reciprocal axes of the conventional cell.", "The remaining notes are on the crystal's structure and ground state.", "r²SCAN can make the volume of a compound of divalent Eu 5% too small.", "r²SCAN can choose the wrong magnetic order in a metal."], "caution": "The crystal's structure or ground state is in some doubt; see the notes after the results.", "structure": {"cell": {"a": 12.861, "b": 7.814, "c": 6.373}, "sites": [["Eu", "4c", 0, 0.2251, 0.25], ["Zn", "8e", 0.2843, 0, 0], ["Si", "8g", 0.1169, 0.8046, 0.25], ["O", "4c", 0, 0.901, 0.25], ["O", "8g", 0.1971, 0.967, 0.25], ["O", "16h", 0.1246, 0.3041, 0.536]], "relaxed_in": "r²SCAN", "starting_structure": "a guess, made by putting other elements into another crystal's structure, and relaxing or resizing it with learned potentials"}, "values": {"band_gap_eV": 1.93, "gap_type": "indirect, but nearly direct", "valence_top_at": "zone-boundary point k = (1, 0, 0.5)", "conduction_bottom_at": "Γ", "least_direct_gap_eV": 1.95, "least_direct_gap_at": "Γ", "band_gap_with_spin_orbit_eV": null}, "ground_state": {"method": "r²SCAN", "program": "our DFT code", "energy_above_hull_meV_per_atom": 11, "band_gap_eV": 0.0, "magnetic_order": "antiferromagnetic", "kind_of_order_is_decided_in_this_method": false}, "notes_on_the_results": {"notes": ["The structure was relaxed as a metal's, since r²SCAN leaves it no gap.", "The remaining notes are on the crystal's structure and ground state.", "The magnetic order is undecided, since the lowest states are too close to rank with confidence.", "r²SCAN puts europium's filled 4f states too high, which often closes a gap. In that functional the crystal's electrons nearly fill whole bands, so the real one may well be a semiconductor."]}, "run_times": {"this_property": ["Our DFT code, HSE06 single point with band energies (24 atoms, 75 k-points, bands at 5 k-points, spin-polarised): 1.8 min on 16 vCPUs (Intel Xeon)."]}}